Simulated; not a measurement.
{"material": "amorphous Ge₁₆Sb₁₀As₆S₆₈", "nominal_atomic_percent": {"As": 6.0, "Ge": 16.0, "S": 68.0, "Sb": 10.0}, "how_its_cells_were_made": "A learned potential (a NEP) cooled 6 melts of about 100 atoms (starting temperature 1200 K) at 0.7 K/ps, under 0.3 GPa, and another, PET-MAD, annealed them. VASP, in r²SCAN+rVV10 without spin, then relaxed each glass's atoms and volume at 0 K. The melts were cooled under a load, which was chosen to bring six trial glasses near their measured densities. So fast a quench leaves more disorder than a real glass has, and the composition may really crystallise or unmix.", "cell": "Number 1 of 6. One cell's values scatter about the glass's.", "atoms_in_the_cell": {"As": 6, "Ge": 16, "S": 68, "Sb": 10}, "structure": {"method": "A learned potential's quench, last relaxed in r²SCAN+rVV10 by our DFT code.", "cubic_cell_side_angstrom": 14.156, "positions_angstrom": {"As": [[4.29, 3.23, 11.26], [13.03, 8.16, 10.57], [7.98, 13.25, 8.88], [13.79, 5.67, 7.1], [11.32, 7.19, 2.22], [2.36, 1.79, 0.19]], "Ge": [[10.73, 13.38, 5.56], [4.19, 1.78, 5.39], [11.11, 2.34, 13.57], [2.08, 7.54, 2.27], [4.69, 9.73, 1.67], [1.43, 8.8, 8.24], [8.02, 1.76, 0.34], [4.38, 3.44, 8.29], [5.12, 1.32, 2.16], [6.45, 10.73, 9.24], [10.75, 2.9, 5.22], [12.85, 11.4, 3.79], [13.79, 11.87, 7.18], [0.88, 12.71, 10.38], [3.26, 10.04, 10.16], [10.71, 7.7, 7.88]], "S": [[2.69, 0.32, 12.61], [9.07, 3.05, 13.01], [1.96, 8.24, 10.36], [9.2, 7.48, 2.65], [4.85, 1.74, 9.62], [1.62, 7.01, 6.98], [13.5, 11.32, 1.61], [0.89, 4.24, 12.39], [11.64, 9.6, 4.13], [11.77, 3.59, 7.13], [9.19, 13.88, 12.11], [10.3, 9.85, 7.56], [2.86, 2.97, 6.72], [3.37, 0.17, 1.4], [0.89, 8.67, 3.74], [6.14, 1.2, 6.26], [3.32, 13.94, 4.96], [10.56, 5.37, 0.79], [12.92, 10.18, 11.85], [6.51, 13.92, 2.88], [0.49, 11.71, 5.14], [9.46, 4.63, 4.7], [9.05, 2.13, 2.28], [4.48, 2.97, 3.53], [6.6, 9.39, 7.47], [11.26, 0.47, 0.59], [10.9, 7.47, 10.07], [0.94, 5.94, 1.28], [3.35, 4.74, 9.75], [12.24, 7.14, 6.34], [5.33, 9.7, 10.89], [5.7, 12.71, 8.63], [8.32, 0.67, 10.53], [3.09, 10.28, 7.95], [12.24, 2.52, 3.66], [8.38, 11.39, 10.11], [8.95, 6.49, 7.29], [13.59, 9.81, 8.11], [12.4, 1.81, 11.86], [11.81, 12.88, 7.46], [12.13, 4.05, 0.56], [6.35, 4.2, 11.37], [12.93, 6.77, 12.41], [11.62, 8.74, 0.52], [11.9, 13.4, 3.7], [2.51, 11.65, 11.47], [12.9, 11.86, 10.7], [1.31, 0.69, 11.1], [5.93, 2.54, 0.45], [6.27, 8.24, 2.15], [3.75, 6.9, 3.6], [13.26, 2.18, 7.15], [5.76, 11.04, 0.3], [6.16, 4.31, 7.21], [7.86, 13.8, 13.67], [8.88, 12.13, 5.27], [0.25, 1.47, 0.88], [7.69, 6.49, 13.48], [3.96, 10.76, 3.5], [2.87, 8.9, 0.64], [5.53, 6.26, 7.08], [9.56, 1.1, 5.83], [4.07, 5.24, 13.94], [0.22, 5.05, 5.01], [13.58, 5.16, 11.25], [1.11, 13.2, 8.22], [8.28, 8.42, 13.12], [13.52, 9.37, 0.98]], "Sb": [[5.54, 6.32, 12.29], [9.42, 9.75, 5.3], [13.27, 0.05, 13.37], [7.83, 9.75, 1.07], [8.58, 4.58, 2.42], [1.99, 6.31, 13.23], [5.65, 13.17, 5.11], [3.06, 8.87, 4.9], [7.09, 7.3, 8.68], [0.16, 2.6, 4.96]]}}, "density": {"method": "The volume that VASP's r²SCAN+rVV10 gave after the learned potential's quench.", "known_error": "It was about 4% under the measured density in 32 chalcogenide glasses and films.", "g_per_cm3": 2.93}, "thermal_conductivity": {"method": "Calculated by the harmonic theory of Allen and Feldman, in r²SCAN+rVV10 without spin, by our plane-wave PAW DFT code. That relaxed the cell's atoms again at its volume, to 0.003 eV/Å, and found its force constants by perturbation theory, at 300 eV and Γ. They were interpolated to 4×4×4 wavevectors, with the long-ranged forces of the Born charges. A mode's diffusivity sums its couplings to the others by the heat flux, and we gave that sum's delta function a Gaussian's standard deviation of 0.58 meV, which is four spacings of the lower half of the modes. The modes have Bose–Einstein statistics, and the structure is frozen at every temperature. Anharmonicity, the long free paths of sound waves, any electrons' heat and a film's interfaces are left out.", "known_error": "It usually reads low, and it failed its check on changes. For about 35 chalcogenide glasses and films at room temperature, it gave a median of about 0.75 of the measured value, and 0.6 to 1.15 for eight in ten. Most bulk selenides read about 0.7, as did Ge₂Sb₂Te₅, the best-measured film, while one laboratory's films and two Te-rich glasses mostly read high. It followed the changes among bulk Ge–Ga–Se glasses, but among like tellurides it did worse than assuming none. Other temperatures are unchecked, and many such glasses soften or crystallise below 600 K.", "at_300_k_w_per_m_k": 0.174, "along_x_y_and_z_at_300_k_w_per_m_k": [0.173, 0.181, 0.168], "by_temperature_w_per_m_k": {"100 K": 0.141, "150 K": 0.157, "200 K": 0.166, "250 K": 0.171, "300 K": 0.174, "400 K": 0.177, "500 K": 0.179, "600 K": 0.18}}, "dielectric_response": {"method": "Perturbation theory in r²SCAN+rVV10 by our DFT code, on one shifted k-point, with the ions' part from the harmonic modes at Γ. One soft mode can dominate that part in a cell.", "known_error": "These weren't checked against measurements, and defect levels in a quenched cell's gap can inflate them. In 99 chalcogenide cells the electronic constant was a median 6% above that of a method in VASP, and the static one 9%.", "electronic_dielectric_constant": 5.2, "static_dielectric_constant": 8.0, "mean_born_charges_e": {"As": 1.99, "Ge": 2.62, "S": -1.14, "Sb": 2.37}}, "run_times": ["r²SCAN+rVV10 relaxation, perturbation theory with a field and Allen–Feldman sums in our DFT code (100 atoms): 596 s on 16 vCPUs (AMD EPYC)."]}